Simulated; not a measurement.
{"formula": "InAl3As4", "space_group": "P-43m", "property": "a dopant's or impurity's charge states, levels and formation energy", "of": {"defect": "Sn on In's site"}, "series": ["Guests on In's site in InAl3As4 (P-43m)", "Sn on In's site in different crystals"], "results": {"r²SCAN": {"method": {"name": "r²SCAN supercell at one k-point, searched from several starting structures in PBEsol, corrected for its size, and set against HSE06's band edges, with the energies of the states that are stable or nearly so from a larger supercell of 96 atoms", "program": "VASP 6.6.1 for the supercells and the alignment of the band edges, and our DFT code for the host's permittivities, gap in HSE06 and competing phases, with our own scripts for the search, the relaxations and the size correction", "known_error": "As it's run here, 16 levels of single donors were 0.12 eV from measured ones on average, or 39% of their mean depth. It gave no value for 4 more, which may be the harder ones. The tests of the method as it's run here weren't blind: the calculation, and our rules for which values count, were refined after results on those cases had been seen, though nothing was fitted to them. With earlier builds and no larger supercell, a blind test missed our pass mark on 20 donors, whose depths were 0.15 eV from measured ones on average (75% of the mean depth). Formation energies were checked only for 8 interstitial 3d metals in Si, and were 0.43 eV (16%) from measured ones on average, and mostly too low.", "formation_energies": "They are VASP's, all lowered by 0.01 eV, which is our DFT code's difference from it on single points at a charge of +1, each with its own elements. That is because VASP's PAW files here are lighter."}, "values": {"host_band_gap_in_HSE06_eV": 2.15, "stable_charges": [1, 0], "transition_levels": [{"charges": "+1/0", "above_valence_band_eV": 1.97, "below_conduction_band_eV": 0.18}], "formation_energy_with_fermi_level_at_valence_band_top_eV": {"+1": -0.94, "0": 1.03, "-1": 3.2}, "formation_energy_with_fermi_level_in_mid_gap_eV": 0.14, "growth_for_these_energies": {"favours_the_defect": "most", "chemical_potentials_from_elements_at_0_K_eV": {"Sn": 0.0, "In": -0.63}, "in_equilibrium_with": ["the phases into which the crystal would decompose, in its place", "solid SnAs (structure by analogy)", "solid InAs from the Materials Project"]}, "unpaired_electrons": {"+1": 0, "0": 1}}, "bader_charges": {"method": "Bader's partition of r²SCAN's density in our DFT code, on VASP's structures and spins, in units of e. They are usually much smaller than formal charges.", "by_the_cell's_charge": {"+1": {"guest": 0.86, "atom_that_it_replaces": 0.83, "nearest_neighbours": [{"element": "As", "count": 4, "mean_charge": -1.63, "in_the_perfect_crystal": -1.78}]}, "0": {"guest": 0.74, "atom_that_it_replaces": 0.83, "nearest_neighbours": [{"element": "As", "count": 4, "mean_charge": -1.72, "in_the_perfect_crystal": -1.78}]}}}, "second_code": {"method": "Our DFT code repeated the stable states in r²SCAN as single points on VASP's structures and spins, with its own PAW files and its own energies of the elements. It then searched each for a lower electronic state, with the spin free and the atoms held. The structures, the band edges, any change in a larger supercell and any hydrogen-like estimate are taken from the first calculation, so those aren't checked.", "levels_above_valence_band": {"(+1/0)": {"VASP_eV": 1.97, "dft_eV": 1.98, "difference_as_percent_of_the_gap": 0.5}}, "formation_energy_from_the_elements_in_mid_gap": {"VASP_eV": 0.78, "dft_eV": 0.77, "difference_as_percent": -1.0}, "search_by_charge": {"+1": "It found no state more than 0.05 eV lower.", "0": "It found no state more than 0.05 eV lower."}}, "g0w0": {"method": "Our DFT code ran G₀W₀ from r²SCAN, without spin–orbit coupling, on the host's own cell, with a k-mesh of 3×3×3, and on the defect's closed shells, with the supercell's 48 sites and one k-point. A closed shell's quasiparticle gives the level with the atoms held, and our own code corrects that for the cell's size, taking its charge as a point. VASP's energy of the relaxation that follows is added where an electron leaves, and subtracted where one arrives. A level that takes several electrons at once is the mean of its steps. These levels weren't converged in the cell's size or checked against measurements, and a d or f level can depend strongly on the functional from which G₀W₀ starts.", "host's_gap_eV": 2.34, "levels": {"(+1/0)": {"r²SCAN's_level_as_percent_of_HSE06's_gap": 91, "G₀W₀'s_level_above_its_valence_band_eV": 2.12, "as_percent_of_its_gap": 90, "steps": [{"from_charge": 1, "to_charge": 0, "G₀W₀'s_level_with_the_atoms_held_eV": 2.27, "r²SCAN's_relaxation_energy_eV": 0.11, "change_in_a_larger_supercell_eV": -0.04}]}}}}, "HSE06": {"method": {"name": "HSE06 supercell at one k-point, with the atoms relaxed from where r²SCAN left them after a search in PBEsol, and corrected for its size, with r²SCAN's changes of energy in a larger supercell of 96 atoms", "program": "Our DFT code, after the semilocal runs in VASP 6.6.1, with our own scripts for the search, the relaxations and the size correction", "known_error": "As it's run here, 19 levels of single donors were 0.10 eV from measured ones on average, or 32% of their mean depth. It gave no value for 1 more, which may be the harder ones. The tests of the method as it's run here weren't blind: the calculation, and our rules for which values count, were refined after results on those cases had been seen, though nothing was fitted to them. With an earlier build of VASP, no larger supercell and the atoms held, a blind test missed our pass mark on 20 donors, whose depths were 0.13 eV from measured ones on average (59% of the mean depth)."}, "values": {"host_band_gap_eV": 2.15, "stable_charges": [1, 0, -1], "transition_levels": [{"charges": "+1/0", "above_valence_band_eV": 2.02, "below_conduction_band_eV": 0.13}, {"charges": "0/-1", "above_valence_band_eV": 2.08, "below_conduction_band_eV": 0.07}]}}, "DD-RSH-CAM": {"method": {"name": "DD-RSH-CAM supercell at one k-point, with the atoms relaxed from where r²SCAN left them after a search in PBEsol, and corrected for its size, with r²SCAN's changes of energy in a larger supercell of 96 atoms", "program": "Our DFT code, after the semilocal runs in VASP 6.6.1, with our own scripts for the search, the relaxations and the size correction", "known_error": "As it's run here, 20 levels of single donors were 0.15 eV from measured ones on average, or 50% of their mean depth, and mostly too deep. The tests of the method as it's run here weren't blind: the calculation, and our rules for which values count, were refined after results on those cases had been seen, though nothing was fitted to them. With an earlier build of VASP, no larger supercell and the atoms held, a blind test missed our pass mark on 17 donors, whose depths were 0.19 eV from measured ones on average (79% of the mean depth)."}, "values": {"host_band_gap_eV": 2.26, "stable_charges": [1, 0, -1], "transition_levels": [{"charges": "+1/0", "above_valence_band_eV": 2.07, "below_conduction_band_eV": 0.18, "doubt": "One of its states may have a widely spread carrier, so it is less sure"}, {"charges": "0/-1", "above_valence_band_eV": 2.17, "below_conduction_band_eV": 0.09, "doubt": "One of its states may have a widely spread carrier, so it is less sure"}]}}}, "formation_energy_from_the_elements_in_mid_gap": {"about": "The guest comes from its element at 0 K, and any atom that it replaces returns to its own, so no compound limits their chemical potentials. The Fermi level is in the middle of HSE06's gap, and each method has its own lowest charge there. The elements have r²SCAN's structures and magnetic orders in each method, but for weak moments and moves worth under 0.05 eV, and any change that r²SCAN found in a larger supercell is added in each. Unless it's noted otherwise, the r²SCAN and rev-vdW-DF2 values are VASP's, shifted by our DFT code's difference from it on single points in r²SCAN. The HSE06 value comes from the same code and supercells as its levels, with no dispersion forces. The rev-vdW-DF2 value comes from single points in VASP on r²SCAN's structures and spins, at each charge within 0.5 eV of the lowest in r²SCAN. HSE06's and rev-vdW-DF2's formation energies haven't been checked against measurements.", "r²SCAN": {"program": "VASP, shifted towards our DFT code", "charge": 1, "energy_eV": 0.77}, "HSE06": {"program": "our DFT code", "charge": 1, "energy_eV": 0.69, "by_charge_with_fermi_level_at_valence_band_top_eV": {"+1": -0.39, "0": 1.64, "−1": 3.72}}, "rev-vdW-DF2": {"program": "VASP, shifted towards our DFT code", "charge": 1, "energy_eV": 0.53}, "agreement": {"on_the_sign": "they agree", "spread_eV": 0.24, "spread_as_percent_of_the_mean_size": 36}}, "explaining_quantities": {"about": "These are for the first supercell, and the charges that came out stable, except those whose energy is only an estimate. Each functional relaxes from the last one's structure, and stops once it's predicted to gain under 8 meV more (16 in r²SCAN, after its first step), so distances may be a few hundredths of an Å off its own minimum, or still the last one's. One k-point can split bonds that should be equal, by as much as 6% for a soft centre in a narrow gap, and so a splitting of that size doesn't show a real distortion. A guest's move off its site may be false too. Orbitals are Kohn–Sham ones at the supercell's one k-point, which misses the band edges, and count from that functional's own valence-band top with no correction for the cell's charge, so they aren't transition levels. The nearest atoms needn't all be bonded.", "host_band_edges_on_r²SCAN's_structure_with_the_mean_potentials_aligned": {"r²SCAN": {"valence_band_top_eV": 0.0, "conduction_band_bottom_eV": 1.87}, "HSE06": {"valence_band_top_eV": -0.21, "conduction_band_bottom_eV": 1.94}}, "host_static_permittivity_in_r²SCAN_principal_values": [11.2, 11.2, 11.2], "r²SCAN": {"moments_and_shares": "within VASP's atomic spheres", "nearest_atoms_of_the_replaced_atom_Å": {"As": [2.61, 2.61, 2.61, 2.61]}, "by_charge": {"+1": {"no_atom_moved_in_this_functional": true, "nearest_atoms_Å": {"As": [2.6, 2.6, 2.6, 2.61]}, "guest_off_its_site_Å": 0.0, "largest_move_of_a_host_atom_Å": 0.04, "the_cell's_moment_μB": 0, "highest_filled_orbital": {"eV": -0.51, "percent_on_the_guest": 0}, "lowest_empty_orbital": {"eV": 1.99, "percent_on_the_guest": 25}}, "0": {"nearest_atoms_Å": {"As": [2.67, 2.67, 2.67, 2.67]}, "guest_off_its_site_Å": 0.01, "largest_move_of_a_host_atom_Å": 0.07, "the_cell's_moment_μB": 1, "moment_on_the_guest_μB": 0.13, "highest_filled_orbital": {"eV": 1.85, "percent_on_the_guest": 29}, "lowest_empty_orbital": {"eV": 2.05, "percent_on_the_guest": 24}}}}, "HSE06": {"moments_and_shares": "Hirshfeld's and Voronoi's, in our DFT code", "nearest_atoms_of_the_replaced_atom_Å": {"As": [2.6, 2.6, 2.6, 2.6]}, "by_charge": {"+1": {"no_atom_moved_in_this_functional": true, "nearest_atoms_Å": {"As": [2.59, 2.6, 2.6, 2.6]}, "guest_off_its_site_Å": 0.0, "largest_move_of_a_host_atom_Å": 0.04, "the_cell's_moment_μB": 0, "highest_filled_orbital": {"eV": -0.56, "percent_on_the_guest": 0}, "lowest_empty_orbital": {"eV": 2.34, "percent_on_the_guest": 9}}, "0": {"nearest_atoms_Å": {"As": [2.66, 2.66, 2.66, 2.67]}, "guest_off_its_site_Å": 0.01, "largest_move_of_a_host_atom_Å": 0.07, "the_cell's_moment_μB": 1, "moment_on_the_guest_μB": 0.13, "highest_filled_orbital": {"eV": 1.98, "percent_on_the_guest": 14}, "lowest_empty_orbital": {"eV": 2.36, "percent_on_the_guest": 9}}, "-1": {"nearest_atoms_Å": {"As": [2.62, 2.62, 2.63], "Al": [3.12, 3.12, 3.13]}, "guest_off_its_site_Å": 1.26, "largest_move_of_a_host_atom_Å": 0.35, "the_cell's_moment_μB": 0, "highest_filled_orbital": {"eV": 0.91, "percent_on_the_guest": 25}, "lowest_empty_orbital": {"eV": 2.53, "percent_on_the_guest": 6}}}}, "DD-RSH-CAM": {"moments_and_shares": "Hirshfeld's and Voronoi's, in our DFT code", "nearest_atoms_of_the_replaced_atom_Å": {"As": [2.61, 2.61, 2.61, 2.61]}, "by_charge": {"+1": {"no_atom_moved_in_this_functional": true, "nearest_atoms_Å": {"As": [2.6, 2.6, 2.6, 2.61]}, "guest_off_its_site_Å": 0.0, "largest_move_of_a_host_atom_Å": 0.04, "the_cell's_moment_μB": 0, "highest_filled_orbital": {"eV": -0.56, "percent_on_the_guest": 0}, "lowest_empty_orbital": {"eV": 2.45, "percent_on_the_guest": 8}}, "0": {"nearest_atoms_Å": {"As": [2.64, 2.64, 2.65, 2.65]}, "guest_off_its_site_Å": 0.02, "largest_move_of_a_host_atom_Å": 0.05, "the_cell's_moment_μB": 1, "moment_on_the_guest_μB": 0.11, "highest_filled_orbital": {"eV": 1.97, "percent_on_the_guest": 11}, "lowest_empty_orbital": {"eV": 2.47, "percent_on_the_guest": 8}}, "-1": {"nearest_atoms_Å": {"As": [2.62, 2.62, 2.63], "Al": [3.12, 3.12, 3.13]}, "guest_off_its_site_Å": 1.25, "largest_move_of_a_host_atom_Å": 0.37, "the_cell's_moment_μB": 0, "highest_filled_orbital": {"eV": 0.93, "percent_on_the_guest": 25}, "lowest_empty_orbital": {"eV": 2.63, "percent_on_the_guest": 5}}}}}, "structure": {"host": {"relaxed_in": "r²SCAN", "relaxed_by": "our DFT code", "cell": {"a": 5.781}, "sites": [["In", "1a", 0, 0, 0], ["Al", "3c", 0, 0.5, 0.5], ["As", "4e", 0.2605, 0.2605, 0.2605]], "starting_structure": "an ordered model of a disordered alloy, made by putting other elements into a structure from the Materials Project or the Crystallography Open Database and relaxing it with the learned potential PET-OMat"}, "defect_in_r²SCAN": {"supercell_vectors_Å": [[-5.781, -5.781, 5.781], [-5.781, 5.781, 5.781], [-5.781, 0.0, -11.561]], "the_16_nearest_atoms_from_the_guest_by_charge_Å": {"+1": [["As", 1.51, 1.5, 1.5], ["As", -1.5, -1.5, 1.5], ["As", -1.5, 1.5, -1.5], ["As", 1.51, -1.5, -1.51], ["Al", 0.03, -2.89, 2.89], ["Al", -0.03, -2.89, -2.9], ["Al", -2.9, -2.89, -0.04], ["Al", -0.02, 2.9, 2.9], ["Al", 0.02, 2.89, -2.9], ["Al", -2.9, 0.03, 2.9], ["Al", -2.9, 2.9, 0.03], ["Al", 2.9, -2.89, 0.03], ["Al", 2.9, -0.03, 2.9], ["Al", -2.9, -0.03, -2.9], ["Al", 2.91, 2.9, -0.03], ["Al", 2.9, 0.03, -2.91]], "0": [["As", -1.55, 1.55, -1.52], ["As", 1.53, 1.54, 1.55], ["As", -1.54, -1.54, 1.55], ["As", 1.55, -1.55, -1.53], ["Al", 2.9, 0.02, -2.89], ["Al", -0.02, -2.9, -2.89], ["Al", 0.0, 2.9, -2.89], ["Al", -2.91, 0.0, -2.89], ["Al", 2.9, 2.91, 0.0], ["Al", 0.01, -2.89, 2.91], ["Al", 2.91, -2.9, 0.03], ["Al", -2.91, -2.9, 0.0], ["Al", 2.9, 0.0, 2.91], ["Al", -2.9, 0.02, 2.91], ["Al", -0.02, 2.9, 2.92], ["Al", -2.91, 2.91, 0.03]]}}}, "notes": {"on all the methods": ["Charges from +1 to −1 were calculated, in a supercell of 48 atoms whose images lie 10.0 Å apart. There, at one mean-value k-point, away from Γ, VASP relaxed 33 defect structures with PBEsol, and then, with r²SCAN, the best at each charge that the defect held. A relaxation stops, often at its first step in the second functional, once it is predicted to gain under 4 meV more in the first or 8 meV in the second (16 after its first step), and that gain is counted. One that runs out of steps may have up to 50 meV left. The size correction (after Kumagai and Oba) uses a static permittivity of 11.2. Of the structures in PBEsol, 20 began from random distortions, at charges of +1, 0 and −1. Where PBEsol left other forms near the best there, the lowest few were relaxed in r²SCAN too. Last, two in PBEsol began from the best structure of a nearby charge. That stage found no clearly lower state that is counted.", "Only the nearest neighbours are listed, so longer bonds may be left out.", "Every value leaves out spin–orbit coupling, which in r²SCAN narrows the host's gap by 0.10 eV (5%).", "The host was relaxed with its symmetry kept. On a coarser k-mesh that both codes took, VASP's gap with the supercell's PAW files differs from our DFT code's in HSE06 by +0.001 eV (+0.0%), and in DD-RSH-CAM by +0.015 eV (+0.7%).", "DD-RSH-CAM's share of exact exchange comes from the electronic permittivity in r²SCAN, and wasn't made self-consistent. Fitted to the screening in the random-phase approximation on r²SCAN's bands, its inverse range is 1.19 Å⁻¹.", "The search can still miss a lower structure. In 91 settled defects of a random sample, twelve further random starting structures at each charge that they held lowered the least energy at some Fermi level by over 0.1 eV in 11, in r²SCAN's first supercell. The median of those falls was 0.4 eV (17% of the gap), and the largest 1.9 eV. Counting unstable charges too, 27 of 424 states fell by over 0.1 eV. This record's values include no such further random structures.", "To scale any error here, 0.1 eV is 4.6% of this crystal's gap in HSE06. The tests and other runs of ours that the methods' notes cite mostly used earlier builds of the programs."], "on r²SCAN": ["Aligned by the mean electrostatic potential, HSE06's valence-band top lies 0.21 eV below r²SCAN's, and its conduction-band bottom 0.07 eV above r²SCAN's, whose gap is 1.87 eV with the supercell's settings. Unless it is said below, a deep level stays put while those edges move, so its depth changes by that edge's shift.", "With r²SCAN, VASP also relaxed the states that are stable or nearly so in a larger supercell, of 96 atoms whose images lie 14.2 Å apart, and corrected them likewise. That changed their energies by 0.00 eV at +1, −0.04 eV at 0 and −0.08 eV at −1. The results include those changes, while the structures and the relaxation that follows a capture are the first cell's. Any other charge takes the change of the nearest one that was repeated. Counting from the valence-band top, the first cell alone gave (+1/0) at 2.01 eV.", "No negative state was found to be stable in the gap (though the crossing (0/−1) lies only 0.01 eV inside the conduction band).", "At a charge of +1, it has 4 As at 2.60 Å, where In had 4 As at 2.61 Å. At a charge of 0, with one unpaired electron and 52% of the atoms' spin on one Sn and two As, it has 4 As at 2.67 Å, where In had 4 As at 2.61 Å.", "At a charge of −1 it or the atoms near it can rearrange, but the best such structure that was found misses being stable by 0.01 eV where it comes nearest: it has 3 As at 2.63 Å and 3 Al at 3.13 Å, where In had 4 As at 2.61 Å (of which 1 As is now 3.55 Å away), and lies 1.2 Å off the site.", "These energies put the crystal 11 meV per atom above its competing phases of other formulas, which is within the functional's error, so it is taken as level with them, which narrows the chemical potentials' range or fixes them.", "Of that relaxation, 0.04 eV is the correction for the cell's size, mostly for the ions' polarisation beyond it. The motion and its forces are only those within the cell. By the forces that set off that motion, the phonons' mean energy is 29 meV, and so the Huang–Rhys factor is 4.7. That makes the band 0.15 eV wide at half its height in the cold, and 0.21 eV at 300 K. The two states' parabolas cross 6.2 eV up, which is the classical barrier to capture without light. Any error in HSE06's gap passes into these energies. Stiff modes rule the phonons' mean energy, so the Huang–Rhys factor is a lower bound. In our tests of an earlier version of this method in GaN, emission peaks were 0.15 to 0.9 eV too low, or 4 to 26% of its gap.", "With the Fermi level less than 0.94 eV above the valence-band top its energy is below zero, so it would form until it had pushed the Fermi level back.", "The chemical potentials rest on energies at 0 K in r²SCAN, by our DFT code, of the elements, the host and any competing phases, each relaxed within its symmetry and searched for lower magnetic states in small cells. Those phases were picked from lists of known and predicted crystals by earlier calculations and learned potentials' estimates, so one may have been missed. Unmeasured cells that seem to be only the host with a little of the guest weren't counted.", "The formation energy depends only on the difference between the two chemical potentials, and other pairs may give the same."], "on HSE06": ["Our DFT code then relaxed the perfect cell and three of the defect's structures in HSE06, on the same lattice. The perfect cell's atoms moved by up to 0.01 Å, which gained 0.00 eV, and the defect's structures were given the same moves beforehand. The valence-band top and the gap of 2.15 eV are HSE06's by our DFT code for the crystal's own cell, whose atoms were relaxed likewise, but on a k-mesh and with its symmetry kept. That hardly changed the gap.", "At each structure's end our DFT code searched for a lower electronic state, with the net spin free. The atoms were held in that search, so it can miss a state that is lower only once they have moved. For the states that count it found none more than 0.03 eV lower.", "With r²SCAN, VASP also relaxed the states that are stable or nearly so in a larger supercell, of 96 atoms whose images lie 14.2 Å apart, and corrected them likewise. That changed their energies by 0.00 eV at +1, −0.04 eV at 0 and −0.08 eV at −1. HSE06 wasn't run in that cell, and its energies at those charges are given the same changes. Any other charge takes the change of the nearest one that was repeated.", "As the Fermi level rises through the gap, the defect's charge goes from +1 to 0, then −1. (+1/0) lies 2.02 eV above the valence-band top and 0.13 eV below the conduction-band bottom. (0/−1) lies 2.08 eV above the valence-band top and 0.07 eV below the conduction-band bottom.", "At a charge of +1, it has 4 As at 2.60 Å, where In had 4 As at 2.60 Å. At a charge of 0, with one unpaired electron and 47% of the atoms' spin on one Sn and four As, it has 4 As at 2.66 Å, where In had 4 As at 2.60 Å. At a charge of −1, it has 3 As at 2.62 Å and 3 Al at 3.12 Å, where In had 4 As at 2.60 Å (of which 1 As is now 3.52 Å away), and lies 1.3 Å off the site.", "The defect's own relaxation in HSE06 gained 0.00 eV at +1, 0.01 eV at 0 and 0.02 eV at −1.", "The charge 0 is stable by only 0.03 eV, which is within this method's error, so it may not be stable at all. The level (0/−1) lies so near the conduction-band bottom that the charge −1 may not be stable."], "on DD-RSH-CAM": ["Our DFT code then relaxed the perfect cell and three of the defect's structures in DD-RSH-CAM, on the same lattice. The perfect cell's atoms hardly moved. The valence-band top and the gap of 2.26 eV are DD-RSH-CAM's by our DFT code for the crystal's own cell, whose atoms were relaxed likewise, but on a k-mesh and with its symmetry kept. That hardly changed the gap. DD-RSH-CAM's share of exact exchange falls from 100% at short range to 11% at long range, which is the inverse of the crystal's electronic permittivity, and is half way between at 0.4 Å.", "A carrier is widely spread in the hybrid. Such an electron's level is less sure.", "At each structure's end our DFT code searched for a lower electronic state, with the net spin free. The atoms were held in that search, so it can miss a state that is lower only once they have moved. For the states that count it found none more than 0.03 eV lower.", "With r²SCAN, VASP also relaxed the states that are stable or nearly so in a larger supercell, of 96 atoms whose images lie 14.2 Å apart, and corrected them likewise. That changed their energies by 0.00 eV at +1, −0.04 eV at 0 and −0.08 eV at −1. DD-RSH-CAM wasn't run in that cell, and its energies at those charges are given the same changes. Any other charge takes the change of the nearest one that was repeated.", "As the Fermi level rises through the gap, the defect's charge goes from +1 to 0, then −1. (+1/0) lies 2.07 eV above the valence-band top and 0.18 eV below the conduction-band bottom. (0/−1) lies 2.17 eV above the valence-band top and 0.09 eV below the conduction-band bottom.", "That puts (+1/0) 0.18 eV below HSE06's conduction-band bottom.", "At a charge of +1, it has 4 As at 2.60 Å, where In had 4 As at 2.61 Å. At a charge of 0, with one unpaired electron and 35% of the atoms' spin on one Sn and four As, it has 4 As at 2.64 Å, where In had 4 As at 2.61 Å. At a charge of −1, it has 3 As at 2.62 Å and 3 Al at 3.13 Å, where In had 4 As at 2.61 Å (of which 1 As is now 3.49 Å away), and lies 1.3 Å off the site.", "The defect's own relaxation in DD-RSH-CAM gained 0.00 eV at +1, 0.01 eV at 0 and 0.02 eV at −1. At a charge of 0 a carrier has a wide orbital, which in so small a cell gains up to 0.20 eV too much by exchange with itself, so it may be bound that much less.", "The following capture's numbers are only for information, and aren't settled, since a carrier has a wide orbital, which so small a cell confines. At a charge of 0 the defect can capture a hole from the valence-band top, which frees 2.07 eV. Of that relaxation, 0.04 eV is the correction for the cell's size, mostly for the ions' polarisation beyond it. The motion and its forces are only those within the cell. They relax too little within the cell for the phonons' energy to be told from noise, but by a classical estimate the band is 0.17 eV wide at half its height at 300 K. As it came, that energy is 33 meV, for a Huang–Rhys factor of 3.0, which is only for information. The two states' parabolas cross 9.6 eV up, which is the classical barrier to capture without light. Any error in DD-RSH-CAM's gap passes into these energies.", "The charge 0 is stable by only 0.05 eV, which is within this method's error, so it may not be stable at all. The level (0/−1) lies so near the conduction-band bottom that the charge −1 may not be stable."]}, "run_times": ["HSE06 single point, with a search for lower states, in our DFT code (48 atoms): 124 s on 8 vCPUs (AMD EPYC).", "HSE06 relaxation, with a search for lower states, in our DFT code, 4 runs (48 atoms): 80 to 356 s each on 8 vCPUs (AMD EPYC).", "HSE06 band edges of the host in our DFT code, 2 runs (8 atoms): 7 to 12 s each on 16 vCPUs (AMD EPYC).", "HSE06 relaxation of the host's own cell in our DFT code (8 atoms): 13 s on 8 vCPUs (AMD EPYC).", "DD-RSH-CAM single point, with a search for lower states, in our DFT code, 2 runs (48 atoms): 100 to 121 s each on 8 vCPUs (AMD EPYC, Intel Xeon).", "DD-RSH-CAM relaxation, with a search for lower states, in our DFT code, 4 runs (48 atoms): 56 to 507 s each on 8 vCPUs (AMD EPYC).", "DD-RSH-CAM band edges of the host in our DFT code, 2 runs (8 atoms): 8 to 15 s each on 16 vCPUs (AMD EPYC).", "DD-RSH-CAM relaxation of the host's own cell in our DFT code (8 atoms): 19 s on 8 vCPUs (AMD EPYC).", "HSE06 single point of a reference in our DFT code, 2 runs (1 to 2 atoms): 12 to 15 s each on 8 vCPUs (AMD EPYC).", "r²SCAN single point, with a search for lower states, in our DFT code, 3 runs (48 atoms): 37 to 79 s each on 8 vCPUs (AMD EPYC, Intel Xeon).", "r²SCAN single point of a reference in our DFT code, 2 runs (1 to 2 atoms): 3 s each on 8 vCPUs (AMD EPYC).", "G₀W₀ of the host in our DFT code (8 atoms): 47 s on 16 vCPUs (Intel Xeon).", "G₀W₀ of a doped supercell in our DFT code (48 atoms): 45 s on 16 vCPUs (AMD EPYC)."]}